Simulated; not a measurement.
{"formula": "Ba5Ga5Sn", "space_group": "P-6m2", "property": "optical response and colour of a metal", "method": {"name": "r²SCAN", "program": "dft", "known_error": "In our tests on 21 metals, its reflectance near 633 nm missed the measured one by 4 percentage points in the median, but by 19 to 28 in copper, TiN and AuAl₂, and in an earlier test by 38 in VN."}, "notes": ["The spectrum is that of independent particles, without local fields or spin–orbit coupling. The free electrons' damping isn't calculated, but taken as 0.1 eV. The transitions between bands are smeared by 0.1 eV, and their lifetimes, which would smooth peaks and dips, are left out.", "A reflectance is a flat surface's at normal incidence, and the colour is that of its mirror reflection in daylight. They and ε are means over polarisations. The film is free-standing and has that mean ε, and the sunlight is AM1.5G. The sphere is far smaller than the wavelength, and a value for a range is a mean over photon energy. The dip is the lowest clear local minimum from 390 to 750 nm, and its place is only rough.", "The lowest plasmon is taken as the first energy at which ε₁ rises through zero with an ε₂ under 2, or under 5 if that zero is sharp. The strongest peak of energy loss can lie far higher. Over 8 eV ε₁ often grazes zero, so the plasmon can be many eV wide, and another zero could have counted. Its energy hasn't been tested against measurement."], "structure": {"cell": {"a": 6.064, "c": 10.842}, "sites": [["Ba", "1a", 0, 0, 0], ["Ba", "2h", "1/3", "2/3", 0.3316], ["Ba", "2i", "2/3", "1/3", 0.2055], ["Ga", "2g", 0, 0, 0.3355], ["Ga", "3k", 0.8132, 0.1868, 0.5], ["Sn", "1c", "1/3", "2/3", 0]], "relaxed_in": "r²SCAN", "starting_structure": "a calculated one from the Materials Project"}, "values": {"unscreened_plasma_energy_of_free_electrons_eV": 2.44, "least_unscreened_plasma_energy_over_polarisations_eV": 2.17, "polarisation_of_plasmon_and_onset": "across c", "lowest_plasmon_eV": 9.91, "interband_onset_eV": null, "reflectance_percent": {"450 nm": 47, "550 nm": 49, "633 nm": 51, "650 nm": 50}, "permittivity_at_633_nm": {"ε1": 4.7, "ε2": 21}, "dip_in_reflectance": {"wavelength_nm": 470, "reflectance_percent": 46}, "interband_ε2": {"0.5 eV": 8.4, "0.75 eV": 16, "1 eV": 18, "1.25 eV": 28, "1.5 eV": 22, "2 eV": 20, "3 eV": 17, "5 eV": 3.8}, "colour_CIELAB": {"L*": 76, "a*": 1, "b*": 2, "C*": 3}, "sunlight_absorbed_by_an_opaque_piece_percent": 50, "daylight_through_a_10_nm_film_percent": 26, "width_of_hyperbolic_range_eV": 0.0, "absorption_of_a_small_sphere_in_water_um2_per_um3": {"400 to 700 nm": 14, "700 to 1350 nm": 4.8}, "mean_interband_ε2_from_800_to_2500_nm": 20}, "ground_state": {"method": "r²SCAN", "program": "dft", "energy_above_hull_meV_per_atom": 10, "magnetic_order": "none"}, "notes_on_the_results": {"notes": ["The free electrons' plasma energy is 2.44 eV (2.6 across c and 2.2 along c). The plasmon is given for light polarised across c, where the crystal conducts best. That polarisation's ε₁ first rises through zero at 0.46 eV, but with an ε₂ of 16 that is too damped to count as a plasmon. The lowest zero that is sharp, or has little loss, is the plasmon at 9.91 eV.", "Up to 8 eV, the mean ε₂ of the transitions between bands has a local peak of 28 at 1.3 eV. For light polarised across c, the ε₂ of the transitions between bands is already over 1 at 0.3 eV, the lowest energy that is looked at, so no onset is given. A clear window, in which it stays under 1 just above the plasmon, is looked for only where the plasmon lies under 5 eV.", "At 633 nm, depending on the polarisation, it reflects 54% across c and 45% along c, a contrast of 9 points.", "The absorption of a small sphere of it in water has no strong, clear peak between 0.5 and 5 eV, but rises to 136 μm² per μm³ by 5 eV. The sphere's plasmon needs ε₁ near −3.5 and a small ε₂.", "From 2.90 eV to 3.15 eV, ε₁ is negative for one polarisation and positive for another, and that is the widest of several such stretches. But to count as hyperbolic it has to be larger in size than ε₂ in both, and no such range is 0.05 eV wide. Within that stretch it comes nearest at 3.04 eV, where ε is −1.6 + 15i across c and 2.1 + 18i along c."]}, "run_times": {"this_property": ["r²SCAN single point with independent-particle optics (11 atoms, 196 k-points, 118 empty bands): 32 min on 4 vCPUs (AMD EPYC)."]}}